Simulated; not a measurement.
{"formula": "KNiPuBr6", "space_group": "P-31c", "property": "relaxed structure and formation energy", "method": {"name": "r²SCAN+U (U = 2.4 eV on Ni and 1 eV on Pu)", "program": "dft", "known_error": "On 18 oxides and halides of Np and Pu in our tests, each left out of the fit of its elements' energies, it missed measured formation enthalpies by 0.04 eV per atom on average, but, partly against estimated enthalpies, it put some halides 0.05 to 0.27 too low."}, "notes": ["A learned potential took the relaxation's first steps, and DFT finished it. No distortion of lower symmetry was looked for, except any that an order of spins or orbitals brings, so the crystal may be unstable against one.", "The values with spin–orbit coupling rest on a further run, with no atom moved and the spins started along c. All the others leave it out.", "The hull is built from a list of measured and predicted phases of these elements, in the same method. Most of those were relaxed by a learned potential and then loosely by DFT, which in a few left the potential's cell as it was.", "The energies of the metals with a U, and of O₂, F₂ and Cl₂, each have a shift that is fitted to measured formation enthalpies.", "The density takes Pu's mass number as 244.", "The formation energy is relative to bcc K, Ni's fitted energy, Pu's fitted energy and solid Br₂.", "Our list of phases has no other structure of this formula, so none was compared.", "The moments on plutonium are the spins alone, without the orbital moment, which opposes the spin and is usually as large or larger. The real moments on plutonium, and their order, may be quite different, or they may vanish. With five 5f electrons plutonium's real moment is about 1 μB at most, and with six it is zero, so a larger spin here doesn't mean a larger real moment.", "Plutonium has no stable isotope, so this crystal is radioactive.", "The formation energy isn't corrected for spin–orbit coupling.", "In our tests on five chlorides and bromides, the gap in r²SCAN with a U was up to 1.5 eV too narrow.", "With spin–orbit coupling a gap in r²SCAN+U is usually too narrow, so it needn't be nearer the real one than the gap without.", "r²SCAN+U can choose the wrong magnetic order, or give one to a crystal that really has none."], "caution": "Some of these results are doubtful; see the notes after them.", "structure": {"cell": {"a": 7.121, "c": 14.15}, "sites": [["K", "2b", 0, 0, 0], ["Ni", "2c", "1/3", "2/3", 0.25], ["Pu", "2d", "2/3", "1/3", 0.25], ["Br", "12i", 0.0315, 0.3805, 0.1419]], "relaxed_in": "r²SCAN+U (U = 2.4 eV on Ni and 1 eV on Pu)", "before_relaxation": {"source": "a calculated one from the Alexandria database", "space_group": "P-31c", "cell": {"a": 7.096, "c": 14.614}, "sites": [["K", "2b", 0, 0, 0], ["Ni", "2c", "1/3", "2/3", 0.25], ["Pu", "2d", "2/3", "1/3", 0.25], ["Br", "12i", 0.0286, 0.38, 0.1457]]}}, "values": {"formation_energy_eV_per_atom": -1.529, "energy_above_hull_meV_per_atom": 44, "band_gap_eV": 1.91, "gap_is_direct": false, "least_direct_gap_eV": 1.93, "density_g_per_cm3": 4.39, "volume_Å3_per_atom": 34.52, "magnetic_order": "antiferromagnetic", "kind_of_order_is_decided_in_this_method": false, "net_moment_μB_per_formula_unit": 0.0, "band_gap_with_spin_orbit_eV": 1.72, "dimensions_of_bonding": 3, "is_polar": false, "nearest_neighbours_Å": {"Ni–Br": 2.59, "Pu–Br": 2.89, "K–Br": 3.29}, "neighbours": {"K": "6 Br at 3.29 Å [KBr₆ octahedron, angles 87 to 93°]", "Ni": "6 Br at 2.59 Å [NiBr₆ octahedron]", "Pu": "6 Br at 2.89 Å [PuBr₆ octahedron, angles 78 to 95°]", "Br": "1 Ni at 2.59 Å, 1 Pu at 2.89 Å and 1 K at 3.29 Å"}, "lowest_mixture_of_other_formulas": [{"formula": "K2PuBr5", "space_group": "Pnma", "share_of_atoms": 0.444, "formation_energy_eV_per_atom": -2.038, "structure_is_by_analogy": true}, {"formula": "NiBr2", "space_group": "R-3m", "share_of_atoms": 0.333, "formation_energy_eV_per_atom": -0.68, "structure_is_from": "the Materials Project"}, {"formula": "PuBr3", "space_group": "C2/m", "share_of_atoms": 0.222, "formation_energy_eV_per_atom": -1.983, "structure_is_from": "the Materials Project"}], "energy_above_that_mixture_meV_per_atom": 44}, "notes_on_the_results": {"notes": ["Through its 6 Br, Ni shares edges with 3 Pu. Through its 6 Br, Pu shares edges with 3 Ni. That count leaves out K.", "The magnetic order is undecided, since the lowest states are too close to rank with confidence.", "An order of the f orbitals shifts atoms by up to 0.01 Å, which is averaged out in the structure that is given.", "Occupations of the d and f shells' natural orbitals, out of 1 for each spin, with U = 2.4 eV on Ni and 1 eV on Pu: Ni, majority 1.00 × 5 and minority 1.00 × 3, 0.18 × 2; Pu, majority 1.00, 0.99 × 4, 0.08, 0.07 and minority 0.05, 0.04, 0.03, 0.01 × 3, 0.00. These 5f orbitals are found without spin–orbit coupling, which would mix them, so the real states are combinations of them.", "The electrons with a U may settle in several states, and this is the lowest that a search found in this cell. The orbitals with a U have less symmetry than the starting structure, and the atoms were free to follow.", "The band gap is indirect, from Γ to M. The least direct gap lies at M."]}, "run_times": {"relaxation_and_ground_state": ["The learned potential PET-OMat, first guess at the structure, which DFT may not use (18 atoms): 8 s on 4 vCPUs (AMD EPYC).", "r²SCAN+U single point, 13 runs (18 atoms, spin-polarised): from 38 s (8 k-points, light settings) to 8.3 min (32 k-points) on 4 vCPUs (Intel Xeon), summing to 35 min.", "r²SCAN+U single point, 11 runs (spin-polarised): from 34 s (18 atoms, 24 k-points, light settings) to 4.5 min (18 atoms, 32 k-points) on 16 vCPUs (Intel Xeon), summing to 15 min.", "r²SCAN+U search for the lowest filling of the orbitals, 3 runs (18 atoms, 4 k-points, spin-polarised, light settings): 43 s to 20 min each on 4 vCPUs (Intel Xeon), summing to 30 min.", "r²SCAN+U single point, with its SCF unconverged, 2 runs (18 atoms, 32 k-points, spin-polarised): 12 to 16 min each on 4 vCPUs (Intel Xeon).", "r²SCAN+U relaxation, 6 runs (18 atoms, spin-polarised): from 87 s (16 k-points, 4 steps) to 10 min (75 k-points, 4 steps) on 16 vCPUs, summing to 28 min.", "r²SCAN+U single point with band energies, 3 runs (18 atoms, spin-polarised): from 62 s (12 k-points, bands at 8 k-points) to 6.2 min (75 k-points, bands at 43 k-points) on 16 vCPUs (Intel Xeon), summing to 11 min.", "r²SCAN+U+SOC single point with band energies (18 atoms, 12 k-points, bands at 8 k-points): 5.1 min on 16 vCPUs (Intel Xeon).", "r²SCAN+U+SOC single point with band energies (18 atoms, 12 k-points, with a search for the band edges over many further k-points): 33 min on 32 vCPUs (Intel Xeon).", "Together these used 40 vCPU-hours."]}}